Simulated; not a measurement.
{"formula": "Ag3ZnGa3", "space_group": "P6_3/m", "property": "plasma frequency and Fermi velocity", "method": {"name": "r²SCAN", "program": "The DFT code and BoltzTraP2 26.3.1", "known_error": "In our tests on 28 metals, its plasma frequencies missed the measured ones by 13% in the median and were mostly too high, most of all in the magnets Fe and FeSn, at 1.7 and 2.6 times the measured."}, "notes": ["BoltzTraP2 interpolated the bands from 15238 irreducible k-points. The sums over the Fermi surface are at 300 K, without spin–orbit coupling. The plasma frequency is Drude's, unscreened. All electrons are taken to have one mean free path λ, which isn't calculated. Correlations that make electrons heavier are left out."], "structure": {"cell": {"a": 7.433, "c": 4.892}, "sites": [["Ag", "6h", 0.4746, 0.0923, 0.25], ["Zn", "2c", "1/3", "2/3", 0.25], ["Ga", "6h", 0.0511, 0.8108, 0.25]], "relaxed_in": "r²SCAN", "starting_structure": "a calculated one from the Alexandria database"}, "values": {"plasma_frequency_eV": 5.61, "rms_fermi_velocity_1e5_m_per_s": 8.25, "resistivity_times_mean_free_path_1e-16_ohm_m2": 13.9, "lowest_plasma_frequency_eV": 4.92, "highest_plasma_frequency_eV": 6.78, "resistivity_times_mean_free_path_along_best_axis_1e-16_ohm_m2": 10.0, "resistivity_times_mean_free_path_along_worst_axis_1e-16_ohm_m2": 17.3}, "ground_state": {"method": "r²SCAN", "program": "dft", "energy_above_hull_meV_per_atom": 96, "magnetic_order": "none"}, "notes_on_the_results": {"notes": ["The plasma frequency is 4.92 eV in the ab plane and 6.78 along c, with a root mean square of 5.61. On their own k-mesh, these sums have 0.30 states per eV and atom at the Fermi level.", "The resistivity times λ is 17.3 × 10⁻¹⁶ Ω m² in the ab plane and 10.0 along c, with a harmonic mean of 13.9."]}, "run_times": {"this_property": ["r²SCAN single point with band energies, 34 runs (14 atoms, 216 k-points): from 8 s (bands at 54 k-points) to 1.8 min (bands at 909 k-points) on 16 vCPUs, summing to 22 min.", "BoltzTraP2, band interpolation and Boltzmann transport, 5 runs (14 atoms, 5 bands): from 9 s (54 irreducible k-points) to 43 s (1,900 irreducible k-points) on 4 vCPUs (AMD EPYC), summing to 89 s.", "BoltzTraP2, band interpolation and Boltzmann transport, 2 runs (14 atoms, 5 bands): 1.9 min (5,454 irreducible k-points) and 20 min (15,238 irreducible k-points) on 32 vCPUs.", "Together these used 18 vCPU-hours."]}}